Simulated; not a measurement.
{"formula": "GeIrO4", "space_group": "Cmmm", "property": "phonon-limited electrical resistivity", "method": {"name": "An attempt at harmonic phonons and their coupling to each spin's electrons by linear response in PBEsol, without spin–orbit coupling", "program": "dft", "known_error": "It leaves out magnons and disorder of the spins, and in our tests it gave 0.24 to 0.79 times the measured resistivities of seven magnets that are ordered at 300 K, and Fe's current a polarisation of 21%, against 77% measured in a film (arXiv:2412.20531)."}, "notes": ["It's in PBEsol since we don't run r²SCAN's linear response on magnets.", "The remaining notes are on the crystal's structure and ground state.", "Without a U, r²SCAN can turn an insulating oxide or halide with moments into a metal.", "The magnetic orders were compared without spin–orbit coupling, which is strong on Ir, and can change which is lowest.", "r²SCAN can give a metal moments that are too large, or that the real one lacks, and can choose the wrong order."], "caution": "The crystal's structure or ground state is in some doubt; see the notes after the results.", "values": {"resistivity_300K_microohm_cm": null}, "structure": {"cell": {"a": 6.296, "b": 6.34, "c": 3.033}, "sites": [["Ge", "2a", 0, 0, 0], ["Ir", "2c", 0.5, 0, 0.5], ["O", "4g", 0.2986, 0, 0], ["O", "4j", 0, 0.1868, 0.5]], "relaxed_in": "r²SCAN", "starting_structure": "a calculated one from the Open Quantum Materials Database"}, "ground_state": {"method": "r²SCAN", "program": "dft", "energy_above_hull_meV_per_atom": 99, "magnetic_order": "antiferromagnetic", "kind_of_order_is_decided_in_this_method": false}, "notes_on_the_results": {"notes": ["No value is given. PBEsol loses its moments, so the response would be of another state than the ground state's. Either state may be the real one.", "The remaining notes are on the crystal's structure and ground state.", "The magnetic order is undecided, since the lowest states are too close to rank with confidence.", "Spin–orbit coupling takes the ground state's density of states at the Fermi level from 0.24 to 0.31 per eV per atom."]}, "run_times": {"this_property": ["PBEsol single point, 2 runs (12 atoms): 8 s (72 k-points, spin-polarised) and 14 s (704 k-points) on 4 vCPUs.", "PBEsol single point (12 atoms, 704 k-points, spin-polarised): 12 s on 16 vCPUs (AMD EPYC).", "PBEsol relaxation (12 atoms, 288 k-points, 6 steps): 6 s on 16 vCPUs (AMD EPYC).", "Together these used 6.3 vCPU-minutes."]}}